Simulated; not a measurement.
{"property": "core-level binding energies and their shifts (XPS)", "surface": "aminated monoclinic HfO₂(001), with 3.8 bridging NH₂ and 3.8 bridging OH per nm²", "species": "Sn(NMe2)4 (tetrakis(dimethylamido)tin), after a reaction on the surface. It has become C8H25N4Sn (with H from the slab, bonded to the surface's Hf and N). Within the slab 1 Hf–N and 1 O–H bonds opened.", "structure_from": "r²SCAN+rVV10 in our DFT code relaxed it, after a search with a learned potential. That search was for the whole adsorbate and met this product on the way, so other products may lie lower, and the barrier to it wasn't calculated. In that functional it lies at -1.55 eV from the clean slab and the free adsorbate.", "series": ["Core levels of the products of the adsorption of the compounds M(NMe2)4 on aminated monoclinic HfO₂(001), with 3.8 bridging NH₂ and 3.8 bridging OH per nm², changing the central atom M", "Core levels of the products of the adsorption of Sn(NMe2)4 on monoclinic HfO₂(001), changing how the surface is ended"], "slab": "The slab was cut from the bulk crystal, with 4 trilayers, of which the lowest is held. NH₃ was split on it, at places that were sought with the learned potential PET-MAD and ranked in r²SCAN+rVV10. Its back has the same ending, which is held too. Here its cell has 48 H, 12 N, 64 O, 32 Hf, Sn and 8 C in all, on 1.06 nm², which makes 0.95 of the added species per nm². The clean face is metastable, as a rearranged form of a slab of 128 atoms lies about 0.5 eV lower in r²SCAN+rVV10.", "definition": "A binding energy is the energy that takes one electron out of that atom's core shell, with the other electrons relaxed and the nuclei held, as in the main line of an X-ray photoelectron spectrum (XPS). It counts from the clean face's vacuum level, with the substrate's own lines held where they are on the clean face, as spectra are aligned in practice. A measured spectrum counts from the sample's Fermi level, and so lies several eV lower, so it's the distances between the lines here, the substrate's included, that compare with one. A shift is this line less the other, so that a positive one is a higher binding energy. Its initial-state part is the change in the depth of the shell's Kohn–Sham level without a hole, and its final-state part is the rest, which is negative where the hole is better screened. Satellites, multiplets and vibrations are left out.", "method": "Plane-wave PAW DFT in VASP 6.6.1, in r²SCAN, HSE06 and PBEsol, all on that one structure, with a cutoff of 450 eV, real-space projectors, Gaussian smearing of 0.05 eV, the Γ point, and the Coulomb kernel cut off across the vacuum. The PAW files are H, N_GW, O, Hf_sv_GW, Sn_d and C. Each energy is the difference of two self-consistent total energies, with and without the hole (ΔSCF). The hole is spherical and has no spin, and the rest of the core is frozen. The runs have no spin. The electron leaves the slab. Our own classical correction turns the thin slab, with a hole in every cell, into a thick solid with one hole. It treats the hole as a charge in a layered dielectric (after Komsa and Pasquarello, Phys. Rev. Lett. 110, 095505, 2013), whose permittivity is the slab's own answer to a field in r²SCAN. With a hole the bands' fillings are held, with few or no empty bands, so VASP's warnings of too few bands and of their order are expected. The energy is minimised until a step gains under 3 meV, or for at most 16 steps (twice, if those still gain over 30), in PBEsol from the ground state's orbitals, and then in each other functional from the last one's. That aims at the state which grows out of the ground state, though where the hole pulls an empty level down, electrons can drift into it. Charges are Bader's, from critic2, and count the hole's own. They're only a rough guide to a shift, since a hole makes its atom's basin swell, and the border between two atoms of one element moves easily. So a species' gain of Bader electrons overstates what the hole draws from the slab, most of all where its atom is bonded to the surface. A bond here is a distance within about 0.4 Å of the sum of two covalent radii.", "scale": "The calculation gives only differences, so each functional is made to match one measured line of each element, which no shift depends on: Sn 3d5/2 at 484.9 eV from the Fermi level in white tin (as given by the X-Ray Data Booklet), with HSE06 made to match r²SCAN on SnMe4 gas instead; N 1s at 405.52 eV in NH3 gas (as given by Jana and Herbert, 2023); C 1s at 290.84 eV in CH4 gas (as given by Wang and Chong, 2025); Hf 4f7/2 at 14.2 eV from the Fermi level in hafnium (as given by the X-Ray Data Booklet), with HSE06 made to match r²SCAN on HfCl4 gas instead; O 1s at 539.9 eV in H2O gas (as given by Ozaki et al., 2016). ", "known_errors": "Our lab check was on OH, water and small molecules on oxides, half of them on TiO₂. r²SCAN missed 14 measured shifts between two lines of one element in one sample by 0.30 eV on average, or 11% of their mean size (HSE06 by 0.31 eV and PBEsol by 0.29 eV), and by 1.1 at most, and had the right sign in 14 of the 14 of 0.2 eV or more. It missed 4 distances between lines of unlike elements by 0.34 eV on average, or 0.16% (HSE06 by 0.26 eV and PBEsol by 0.53 eV), and by 0.5 at most. That met our own marks. It had no case like this one, with such a species on this sort of substrate, so these values' errors may be larger. A transition metal's own line in a compound is less sure: r²SCAN missed 6 measured shifts of Ti, Cr, Fe and Co between gases by 0.45 eV on average, or 18% (HSE06 by 0.30 eV). The scale of Sn and Hf is set in a metallic crystal, and carries over to other materials less well. On such scales r²SCAN's binding energies of gases were off from measurements by -0.1 to +0.1 eV for Sn, -1.2 to -0.3 eV for Ti, -1.1 to -0.3 eV for Cr, +0.3 to +0.4 eV for Fe and +0.2 to +0.9 eV for Co (at most 0.3%), and no other element was tested. A distance between such a line and another element's has that error too, and shifts between like compounds should be surer. On the molecules by which we chose the PAW files, r²SCAN's shifts differed on average from those of all-electron PySCF, whose whole core relaxes, by 0.03 eV for Sn (1%; 5 molecules; 0.17 eV in the final-state part alone), 0.04 eV for N (1%; 8 molecules; 0.02 eV in the final-state part alone), 0.05 eV for C (1%; 10 molecules; 0.03 eV in the final-state part alone), 0.04 eV for Hf (2%; 3 molecules; 0.25 eV in the final-state part alone) and 0.03 eV for O (2%; 8 molecules; 0.05 eV in the final-state part alone). In tests on a few insulators and semiconductors, a line moved by 0.03 eV on average and 0.16 at most with the holes twice as far apart, at the same coverage (21 holes, in PBEsol); by 0.03 eV on average and 0.10 at most with a thicker slab (9 holes, in PBEsol); by 0.01 eV on average and 0.08 at most with a finer k-mesh (15 holes, in PBEsol); by 0.03 eV on average and 0.13 at most with a cutoff of 600 eV and exact projectors (9 holes, in r²SCAN). Between our thin slabs of one compound, the distance of the substrate's own lines from each other varies by up to about 0.4 eV (0.7 in SrTiO₃). No shift of a surface species from a free molecule was checked against measurements, and such a one also has the error of the face's vacuum level. The lines are for this coverage, and include the field of the species in the other cells. In three PBEsol tests outside metals, a quarter of the coverage moved a line by 0.14 to 0.37 eV, or 14 to 27% of the species' change to the vacuum level. A line also depends on its structure: bonds 0.02 Å shorter moved one molecule's Hf 4f by 0.22 eV.", "substrate": {"about": "Its own lines are of a hole on one atom near the clean slab's middle, which is only 5 Å under its outermost atoms, moved by their initial-state shifts to the mean of that element's atoms there.", "binding_energy_eV": {"Hf 4f7/2": {"r²SCAN": 20.8, "HSE06": 20.77, "PBEsol": 20.41}, "O 1s": {"r²SCAN": 534.71, "HSE06": 534.7, "PBEsol": 534.81}}, "standard_deviation_of_those_atoms'_levels_in_r²SCAN_eV": {"Hf": 0.02, "O": 0.16}, "electronic_permittivity_in_the_slab's_middle_in_r²SCAN": 4.3, "change_of_the_vacuum_level_from_the_clean_face's_in_r²SCAN_eV": -0.05}, "lines": [{"line": "Sn 3d5/2", "atom": "Sn1", "which_is": "Sn in C8H25N4Sn, bonded to 4 N, and to N of the surface", "atoms_like_it_with_itself": 1, "bond_lengths_ang": {"N": [2.08, 2.08, 2.13, 2.28], "surface N": [2.22]}, "height_over_the_clean_face's_outermost_heavy_atom_ang": 2.0, "binding_energy_eV": {"r²SCAN": 490.65, "HSE06": 490.79, "PBEsol": 490.4}, "shifts": [{"from": "free Sn(NMe2)4's Sn bonded to 4 N", "eV": {"r²SCAN": -0.82, "HSE06": -0.79, "PBEsol": -0.93}, "initial-state_part_in_r²SCAN_eV": 0.17, "final-state_part_in_r²SCAN_eV": -0.99}], "in_r²SCAN": {"bader_charge_without_and_with_the_hole_e": [2.23, 2.43], "species'_gain_of_bader_electrons_with_the_hole": 0.26, "correction_for_the_hole's_images_already_included_eV": 3.67}}, {"line": "N 1s", "atom": "N2", "which_is": "N in C8H25N4Sn, bonded to 2 C and Sn, and to Hf of the surface", "atoms_like_it_with_itself": 1, "bond_lengths_ang": {"C": [1.47, 1.47], "Sn": [2.13], "surface Hf": [2.8]}, "height_over_the_clean_face's_outermost_heavy_atom_ang": 1.3, "binding_energy_eV": {"r²SCAN": 402.4, "HSE06": 402.47, "PBEsol": 402.53}, "shifts": [{"from": "free Sn(NMe2)4's N bonded to 2 C and Sn", "eV": {"r²SCAN": -0.98, "HSE06": -0.97, "PBEsol": -1.02}, "initial-state_part_in_r²SCAN_eV": 0.25, "final-state_part_in_r²SCAN_eV": -1.23}], "in_r²SCAN": {"bader_charge_without_and_with_the_hole_e": [-1.21, -1.18], "species'_gain_of_bader_electrons_with_the_hole": 0.19, "correction_for_the_hole's_images_already_included_eV": 3.6}}, {"line": "C 1s", "atom": "C3", "which_is": "C in C8H25N4Sn, bonded to 3 H and N", "atoms_like_it_with_itself": 6, "bond_lengths_ang": {"H": [1.09, 1.09, 1.1], "N": [1.47]}, "height_over_the_clean_face's_outermost_heavy_atom_ang": 1.7, "binding_energy_eV": {"r²SCAN": 289.62, "HSE06": 289.67, "PBEsol": 289.57}, "shifts": [{"from": "free Sn(NMe2)4's C bonded to 3 H and N", "eV": {"r²SCAN": -1.34, "HSE06": -1.32, "PBEsol": -1.38}, "initial-state_part_in_r²SCAN_eV": -0.06, "final-state_part_in_r²SCAN_eV": -1.28}], "in_r²SCAN": {"bader_charge_without_and_with_the_hole_e": [0.43, -0.79], "species'_gain_of_bader_electrons_with_the_hole": 0.15, "range_of_the_like_atoms'_initial-state_shifts_from_this_one_eV": [-0.2, 0.1], "correction_for_the_hole's_images_already_included_eV": 3.59}}, {"line": "C 1s", "atom": "C4", "which_is": "C in C8H25N4Sn, bonded to 3 H and N", "atoms_like_it_with_itself": 2, "bond_lengths_ang": {"H": [1.09, 1.09, 1.1], "N": [1.47]}, "height_over_the_clean_face's_outermost_heavy_atom_ang": 1.8, "binding_energy_eV": {"r²SCAN": 290.43, "HSE06": 290.48, "PBEsol": 290.3}, "shifts": [{"from": "free Sn(NMe2)4's C bonded to 3 H and N", "eV": {"r²SCAN": -0.54, "HSE06": -0.5, "PBEsol": -0.64}, "initial-state_part_in_r²SCAN_eV": 0.64, "final-state_part_in_r²SCAN_eV": -1.18}], "in_r²SCAN": {"bader_charge_without_and_with_the_hole_e": [0.32, -0.83], "species'_gain_of_bader_electrons_with_the_hole": 0.13, "range_of_the_like_atoms'_initial-state_shifts_from_this_one_eV": [0.0, 0.05], "correction_for_the_hole's_images_already_included_eV": 3.61}}, {"line": "N 1s", "atom": "N5", "which_is": "N in C8H25N4Sn, bonded to H, 2 C and Sn", "atoms_like_it_with_itself": 1, "bond_lengths_ang": {"H": [1.04], "C": [1.47, 1.47], "Sn": [2.28]}, "hydrogen_bonds": ["donated to O, 1.75 Å from the H"], "height_over_the_clean_face's_outermost_heavy_atom_ang": 1.7, "binding_energy_eV": {"r²SCAN": 404.35, "HSE06": 404.45, "PBEsol": 404.34}, "shifts": [{"from": "free Sn(NMe2)4's N bonded to 2 C and Sn", "eV": {"r²SCAN": 0.98, "HSE06": 1.01, "PBEsol": 0.8}, "initial-state_part_in_r²SCAN_eV": 1.72, "final-state_part_in_r²SCAN_eV": -0.74}], "in_r²SCAN": {"bader_charge_without_and_with_the_hole_e": [-1.25, -1.23], "species'_gain_of_bader_electrons_with_the_hole": 0.17, "correction_for_the_hole's_images_already_included_eV": 3.61}}, {"line": "N 1s", "atom": "N6", "which_is": "N in C8H25N4Sn, bonded to 2 C and Sn", "atoms_like_it_with_itself": 2, "bond_lengths_ang": {"C": [1.44, 1.45], "Sn": [2.08]}, "height_over_the_clean_face's_outermost_heavy_atom_ang": 3.6, "binding_energy_eV": {"r²SCAN": 402.06, "HSE06": 402.11, "PBEsol": 402.19}, "shifts": [{"from": "free Sn(NMe2)4's N bonded to 2 C and Sn", "eV": {"r²SCAN": -1.32, "HSE06": -1.33, "PBEsol": -1.35}, "initial-state_part_in_r²SCAN_eV": -0.55, "final-state_part_in_r²SCAN_eV": -0.77}], "in_r²SCAN": {"bader_charge_without_and_with_the_hole_e": [-1.28, -1.2], "species'_gain_of_bader_electrons_with_the_hole": 0.16, "range_of_the_like_atoms'_initial-state_shifts_from_this_one_eV": [0.0, 0.29], "correction_for_the_hole's_images_already_included_eV": 3.84}}, {"line": "Hf 4f7/2", "atom": "Hf7", "which_is": "surface Hf bonded to 5 O and N, and to N of the species", "atoms_like_it_with_itself": 1, "bond_lengths_ang": {"O": [2.01, 2.04, 2.12, 2.15, 2.23], "N": [2.27], "species N": [2.8]}, "height_over_the_clean_face's_outermost_heavy_atom_ang": -1.2, "binding_energy_eV": {"r²SCAN": 20.75, "HSE06": 20.76, "PBEsol": 20.33}, "shifts": [{"from": "the substrate's own line", "eV": {"r²SCAN": -0.05, "HSE06": -0.01, "PBEsol": -0.08}, "initial-state_part_in_r²SCAN_eV": -0.04, "final-state_part_in_r²SCAN_eV": -0.01}], "in_r²SCAN": {"bader_charge_without_and_with_the_hole_e": [2.61, 2.71], "correction_for_the_hole's_images_already_included_eV": 3.37}}, {"line": "N 1s", "atom": "N8", "which_is": "surface N bonded to 2 H and Hf, and to Sn of the species", "atoms_like_it_with_itself": 1, "bond_lengths_ang": {"H": [1.01, 1.02], "Hf": [2.27], "species Sn": [2.22]}, "height_over_the_clean_face's_outermost_heavy_atom_ang": 0.5, "binding_energy_eV": {"r²SCAN": 402.5, "HSE06": 402.55, "PBEsol": 402.48}, "in_r²SCAN": {"bader_charge_without_and_with_the_hole_e": [-1.38, -1.3], "correction_for_the_hole's_images_already_included_eV": 3.5}}, {"line": "O 1s", "atom": "O9", "which_is": "surface O bonded to 2 Hf", "atoms_like_it_with_itself": 1, "bond_lengths_ang": {"Hf": [1.98, 2.08]}, "hydrogen_bonds": ["accepted from N, 1.75 Å from the H"], "height_over_the_clean_face's_outermost_heavy_atom_ang": -0.9, "binding_energy_eV": {"r²SCAN": 533.93, "HSE06": 533.88, "PBEsol": 534.06}, "shifts": [{"from": "the substrate's own line", "eV": {"r²SCAN": -0.78, "HSE06": -0.81, "PBEsol": -0.75}, "initial-state_part_in_r²SCAN_eV": -0.69, "final-state_part_in_r²SCAN_eV": -0.09}], "in_r²SCAN": {"bader_charge_without_and_with_the_hole_e": [-1.29, -0.78], "correction_for_the_hole's_images_already_included_eV": 3.34}}, {"line": "Hf 4f7/2", "atom": "Hf10", "which_is": "surface Hf bonded to 6 O", "atoms_like_it_with_itself": 1, "bond_lengths_ang": {"O": [1.98, 2.02, 2.02, 2.13, 2.17, 2.33]}, "height_over_the_clean_face's_outermost_heavy_atom_ang": -1.7, "binding_energy_eV": {"r²SCAN": 20.36, "HSE06": 20.35, "PBEsol": 19.99}, "shifts": [{"from": "the substrate's own line", "eV": {"r²SCAN": -0.44, "HSE06": -0.42, "PBEsol": -0.43}, "initial-state_part_in_r²SCAN_eV": -0.51, "final-state_part_in_r²SCAN_eV": 0.07}], "in_r²SCAN": {"bader_charge_without_and_with_the_hole_e": [2.58, 2.71], "correction_for_the_hole's_images_already_included_eV": 3.31}}], "agreement_of_the_functionals": {"shifts_whose_sign_they_agree_on": 8, "shifts_whose_sign_they_disagree_on": 0, "other_shifts_within_0.1_eV_of_zero_in_one_or_more": 1, "their_mean_span": "0.09 eV, or 11% of the shifts' mean size"}, "clean_face's_top_atoms'_binding_energies_in_r²SCAN_eV": ["N bonded to 2 H and 2 Hf, 0.0 Å deep: 402.16", "Hf bonded to 5 O and N, 1.3 Å deep: 20.60", "O bonded to H and 2 Hf, 0.9 Å deep: 535.74", "Hf bonded to 6 O and N, 1.6 Å deep: 20.81", "O bonded to 2 Hf, 0.4 Å deep: 534.07", "O bonded to 3 Hf, 1.8 Å deep: 534.58", "O bonded to 4 Hf, 2.9 Å deep: 535.05"], "structure": {"about": "In Å, with z along the outward normal. The atoms with lines are numbered, and the rest of the species and the slab's nearest atoms follow.", "cell_ang": [[10.179, 0.0, 0.0], [0.0, 10.368, 0.0], [0.0, 0.0, 28.0]], "atoms": ["Sn1 0.00 0.00 0.00", "N2 1.97 0.44 -0.70", "C3 2.55 1.74 -0.34", "C4 -3.06 0.75 -0.23", "N5 -2.21 -0.45 -0.32", "N6 0.26 -1.33 1.57", "Hf7 0.90 -0.23 -3.20", "N8 0.26 -1.60 -1.52", "O9 -2.34 -1.37 -2.94", "Hf10 -1.34 -2.88 -3.73", "H -2.20 -0.75 -1.31", "C 0.94 -0.92 2.78", "C 0.34 -2.76 1.41", "H 1.96 -1.35 2.84", "H 0.40 -1.25 3.68", "H 1.03 0.17 2.82", "H -0.20 -3.12 0.53", "H -0.10 -3.28 2.29", "H 1.38 -3.13 1.33", "C -2.75 -1.56 0.48", "H -2.55 1.59 -0.72", "H -3.23 1.01 0.81", "H -4.03 0.57 -0.71", "H -3.84 -1.62 0.36", "H -2.31 -2.50 0.15", "H -2.51 -1.42 1.54", "C 2.85 -0.54 -0.05", "H 2.88 -0.42 1.04", "H 2.57 -1.57 -0.27", "H 3.87 -0.36 -0.42", "H 2.12 2.56 -0.90", "H 3.61 1.72 -0.57", "H 2.44 1.96 0.73", "C -1.28 1.32 2.42", "N -0.43 1.58 1.28", "C -0.19 2.99 1.16", "H -1.52 0.26 2.51", "H -2.23 1.89 2.37", "H -0.78 1.62 3.35", "H 0.57 3.22 0.42", "H 0.17 3.39 2.12", "H -1.10 3.57 0.91", "H -0.58 -2.18 -1.45", "H 1.00 -2.25 -1.28", "H 0.64 2.77 -1.70", "H -5.49 -1.71 -1.28", "O -0.47 0.89 -2.24", "O -3.03 -3.96 -3.99", "O -0.53 -4.22 -2.46", "O 2.10 1.28 -3.85", "H -0.53 3.80 -1.23", "Hf -4.10 -0.36 -3.41", "O 0.29 -1.72 -4.57", "O -1.99 -2.25 -5.66", "O 2.76 -1.29 -2.97", "O -0.19 0.78 -4.87", "H 3.37 -0.58 -2.64", "H -5.54 3.65 -1.25", "H -4.36 2.62 -1.72", "O -0.18 -4.43 -5.01", "O -5.58 0.66 -2.51", "H -4.28 -2.65 -1.82", "N 0.01 3.49 -2.03", "O -7.49 3.94 -2.97", "N -5.03 3.30 -2.06", "N -4.93 -1.92 -2.09"]}, "run_times": ["the ground state of a slab in VASP, in PBEsol and then r²SCAN and then HSE06, with its answer to a field (165 atoms): 4,012 s on 16 vCPUs (AMD EPYC).", "a core hole of a slab in VASP, in PBEsol and then r²SCAN and then HSE06, 10 runs (165 atoms): 1,341 to 2,639 s each on 16 vCPUs (AMD EPYC, Intel Xeon)."]}